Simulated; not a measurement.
{"formula": "Ge7Si9", "space_group": "Pm", "property": "point defect", "of": {"defect": "In on Ge's site", "site": ["Ge", "1a", 0.6266, 0, 0.6267]}, "method": {"name": "DD-RSH-CAM supercell at one k-point, with the atoms held where r²SCAN left them after a search in PBEsol, and corrected for its size", "program": "VASP 6.6.1, with our DFT code for the band gap and the permittivities, and pydefect 0.10.1 for the correction", "known_error": "Four deep acceptors' levels were 0.4 to 1.2 eV deeper than measured."}, "notes": ["Only the nearest neighbours are listed, so longer bonds may be left out."], "caution": "Some of these results are doubtful; see the notes after them.", "values": {"host_band_gap_eV": 0.92, "stable_charges": [0, -1], "transition_levels": [{"charges": "0/-1", "above_valence_band_eV": null, "below_conduction_band_eV": null}]}, "structure": {"cell": {"a": 11.069, "b": 3.915, "c": 15.656, "beta": 90}, "sites": [["Ge", "1a", 0, 0, 0], ["Ge", "1a", 0.0033, 0, 0.4967], ["Ge", "1a", 0.0076, 0, 0.2487], ["Ge", "1a", 0.1261, 0, 0.6267], ["Ge", "1a", 0.1308, 0, 0.8733], ["Ge", "1a", 0.4998, 0, 0.4986], ["Ge", "1a", 0.6266, 0, 0.6267], ["Ge", "1a", 0.6306, 0, 0.3724], ["Ge", "1b", 0.253, 0.5, 0.1226], ["Ge", "1b", 0.2568, 0.5, 0.6262], ["Ge", "1b", 0.3813, 0.5, 0.2502], ["Ge", "1b", 0.3837, 0.5, 0.9964], ["Ge", "1b", 0.7574, 0.5, 0.625], ["Ge", "1b", 0.8768, 0.5, 0.2483], ["Si", "1a", 0.1286, 0, 0.1228], ["Si", "1a", 0.1329, 0, 0.3737], ["Si", "1a", 0.5038, 0, 0.7532], ["Si", "1a", 0.5066, 0, 0.2467], ["Si", "1a", 0.5094, 0, 0.9981], ["Si", "1a", 0.6292, 0, 0.123], ["Si", "1a", 0.6314, 0, 0.8745], ["Si", "1a", 1.0005, 0, 0.7511], ["Si", "1b", 0.2536, 0.5, 0.3751], ["Si", "1b", 0.2565, 0.5, 0.8725], ["Si", "1b", 0.3753, 0.5, 0.4983], ["Si", "1b", 0.3824, 0.5, 0.7516], ["Si", "1b", 0.751, 0.5, 0.1225], ["Si", "1b", 0.7534, 0.5, 0.874], ["Si", "1b", 0.7551, 0.5, 0.3749], ["Si", "1b", 0.8739, 0.5, 0.9989], ["Si", "1b", 0.8781, 0.5, 0.4972], ["Si", "1b", 0.8799, 0.5, 0.7521]], "relaxed_in": "r²SCAN", "starting_structure": "a calculated one from the Open Quantum Materials Database"}, "ground_state": {"method": "r²SCAN", "program": "our DFT code", "energy_above_hull_meV_per_atom": 9, "magnetic_order": "none"}, "notes_on_the_results": {"notes": ["Those differ slightly, which adds to the error of any difference between the runs, and can by itself fail a check.", "Charges from +1 to −1 were calculated, in a supercell of 96 atoms whose images lie 11.1 Å apart. There, at one mean-value k-point, away from Γ, VASP relaxed ten defect structures with PBEsol, and then, with r²SCAN, the best at each charge that the defect held. A relaxation stops, often at its first step in the second functional, once it is predicted to gain under 4 meV more in the first or 8 meV in the second, and that gain is counted. One that runs out of steps may have up to 50 meV left. The size correction (after Kumagai and Oba) uses a static permittivity of 13.1. Of three sites it is on the one that is lowest at a charge of −1, by 0.11 and 0.16 eV in PBEsol. Its other charges were started only there, and on another site its levels may differ. Of the 14 sites that Ge has, only three were calculated.", "VASP then ran DD-RSH-CAM on two of the defect's structures and on the perfect cell, with the atoms held. Those are the states that were stable in r²SCAN or might become so, and the hybrid hasn't tested any other charge. The valence-band top is the perfect cell's highest level, moved by r²SCAN's step from its k-point to the true top, and the gap of 0.9 eV is DD-RSH-CAM's by our DFT code. DD-RSH-CAM's share of exact exchange falls from 100% at short range to 8% at long range, which is the inverse of the crystal's electronic permittivity, and is half way between at 0.4 Å.", "A carrier is widely spread in the hybrid. In so small a cell its exchange with itself and the size correction then make its level too deep, so that isn't settled. In our tests such acceptors came out 0.15 to 0.35 eV deeper than measured.", "As the Fermi level rises through the gap, the defect's charge goes from 0 to −1. (0/−1) isn't settled, and came out 0.20 eV above the valence-band top and 0.72 eV below the conduction-band bottom. No positive state was found to be stable in the gap.", "Counting from the valence-band top, the study from r²SCAN's energies, in HSE06's gap of 1.0 eV, has (0/−1) shallow, about 0.02 eV from the valence-band top by a hydrogen-like model.", "At a charge of −1, it has 1 Si at 2.54 Å and 3 Ge at 2.55 Å, where Ge had 1 Si at 2.40 Å and 3 Ge at 2.44 Å. At a charge of 0, with one unpaired electron, it has 1 Si at 2.53 Å and 3 Ge at 2.54 to 2.57 Å, where Ge had 1 Si at 2.40 Å and 3 Ge at 2.44 Å.", "At a charge of 0 a carrier has a wide orbital, which in so small a cell gains up to 0.11 eV too much by exchange with itself, so it may be bound that much less.", "The remaining notes are on the crystal's structure and ground state.", "At its size, the gap in r²SCAN is typically 20 to 40% too narrow, by our tests, and can be under half the real one."]}, "run_times": {"this_property": ["Our DFT code, r²SCAN DFPT permittivity and Born charges with their ground state (32 atoms, 36 k-points, 144-point k-mesh for the field's response in a reduced basis): 18 min on 16 vCPUs (AMD EPYC).", "Our DFT code, r²SCAN DFPT permittivity and Born charges with their ground state (32 atoms, 162 k-points, 384-point k-mesh for the density and further k-points of its own for the field's response): 10 min on 32 vCPUs (Intel Xeon).", "Our DFT code, RPA@r²SCAN dielectric matrix at one q-point with its ground state (32 atoms, 2 k-points, 2,830 empty bands, 100 eV screening cutoff): 9.2 min on 16 vCPUs (Intel Xeon).", "Our DFT code, DD-RSH-CAM single point (32 atoms, 18 k-points): 4.2 min on 32 vCPUs (Intel Xeon).", "Our DFT code, DD-RSH-CAM's screened stand-in single point with band energies (32 atoms, 18 k-points, bands at 5 k-points): 6.3 min on 32 vCPUs (Intel Xeon).", "Our DFT code, r²SCAN single point (32 atoms, 12 k-points): 28 s on 4 vCPUs (Intel Xeon).", "Our DFT code, HSE06 single point with band energies (32 atoms, 18 k-points, bands at 5 k-points): 6.2 min on 32 vCPUs (Intel Xeon).", "Our DFT code, r²SCAN single point with band energies (32 atoms, 36 k-points, bands at 4 k-points): 14 s on 16 vCPUs (Intel Xeon).", "Our DFT code, r²SCAN DFPT Γ-point phonons, permittivity and Born charges with their ground state (32 atoms, 36 k-points, 144-point k-mesh for the field's response in a reduced basis): 2.4 h on 16 vCPUs (Intel Xeon).", "pydefect, finite-size charge corrections, 10 runs: 2 s each on 4 vCPUs (AMD EPYC), summing to 20 s.", "Its runs, timed or not, include those on the perfect crystal, and the semilocal search for the defect's structures."]}}